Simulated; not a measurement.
{"formula": "Ti3Cu2Au", "space_group": "P4mm", "property": "orbital make-up of the electronic states", "method": {"name": "r²SCAN, with Löwdin's projections of the states", "program": "our DFT code", "known_error": "In our tests on 61 crystals, our DFT code and VASP agreed within 0.05 eV on a centre and 1 point on a share nine times in ten, but another choice of orbitals often changes a share by 10 to 60% of itself, and typically moves a centre by 0.1 eV, or by 0.3 for an early metal's d and 0.7 for a metal's p."}, "notes": ["Our DFT code projects the states on free atoms' orbitals, made orthogonal by Löwdin's method, and our own script averages over energy, so counts and shares are approximate.", "A shell's centre is the mean energy of the middle 80% of its filled states, over all its element's atoms, and its marks are the means around their 10% and 90% points. Its count includes its share of the bonds, so a formally empty shell has one too.", "Energies are from the Fermi level, and states are counted down to −12 eV, or −17 for Ti 3d. A shell may have gaps between its marks, so its centre is a mean and needn't be a level. Weight in a distant band can pull a mark far out, and the centre too.", "Densities of states are of both spins, and are converged to about 5%, except beside narrow peaks and in dips. Those at the Fermi level are averaged over about 0.1 eV, so beside a steep edge they take in its tail.", "The rest of the states lies in shells that aren't named, such as most elements' outer s, or in no orbital, as between the atoms. Most metals' empty p shells aren't projected on, so their neighbours' counts and shares take in part of that weight.", "These states are calculated without spin–orbit coupling, which would split Au 5d.", "The remaining notes are on the crystal's structure and ground state.", "r²SCAN can give a metal moments that are too large, or that the real one lacks, and can choose the wrong order."], "caution": "The crystal's structure or ground state is in some doubt; see the notes after the results.", "values": {"filled_shells": {"Ti 3d": {"electrons_per_atom": 2.9, "centre_eV": -1.47, "lower_mark_eV": -4.3, "upper_mark_eV": -0.3}, "Cu 3d": {"electrons_per_atom": 9.7, "centre_eV": -3.3, "lower_mark_eV": -4.2, "upper_mark_eV": -2.5}, "Au 5d": {"electrons_per_atom": 9.6, "centre_eV": -5.51, "lower_mark_eV": -6.6, "upper_mark_eV": -3.3}}, "states_at_the_fermi_level_per_eV_per_atom": 0.73, "mean_states_per_eV_per_atom_in_ranges_from_the_fermi_level": {"−1.5 to 0 eV": 0.89, "−0.3 to 0 eV": 0.8, "0 to 0.3 eV": 0.68, "0 to 1.5 eV": 0.95}, "shares_at_the_fermi_level_percent": {"Ti 3d": 66, "Cu 3d": 5, "Au 5d": 2, "the rest": 28}, "states_at_the_fermi_level_per_eV_per_atom_of_its_element": {"Ti 3d": 0.96, "Cu 3d": 0.11, "Au 5d": 0.071}}, "structure": {"cell": {"a": 3.166, "c": 9.082}, "sites": [["Ti", "1a", 0, 0, 0], ["Ti", "1a", 0, 0, 0.3305], ["Ti", "1b", 0.5, 0.5, 0.5164], ["Cu", "1a", 0, 0, 0.6672], ["Cu", "1b", 0.5, 0.5, 0.1688], ["Au", "1b", 0.5, 0.5, 0.8313]], "relaxed_in": "r²SCAN", "starting_structure": "a calculated one from the Open Quantum Materials Database"}, "ground_state": {"method": "r²SCAN", "program": "our DFT code", "energy_above_hull_meV_per_atom": 80, "magnetic_order": "antiferromagnetic", "kind_of_order_is_decided_in_this_method": false}, "notes_on_the_results": {"notes": ["Within 1.5 eV of the Fermi level the density of states, per eV and atom and averaged over about 0.1 eV, is highest (1.46) at +1.05 eV. Within 1.5 eV of the Fermi level it is lowest (0.57) at +0.40 eV.", "The remaining notes are on the crystal's structure and ground state.", "The magnetic order is undecided, since the lowest states are too close to rank with confidence."]}, "run_times": {"this_property": ["Our DFT code, r²SCAN single point with density of states (12 atoms, 363 k-points, 1,764-point k-mesh for the density of states, spin-polarised): 2.0 min on 16 vCPUs (AMD EPYC)."]}}